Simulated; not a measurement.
{"formula": "C10H18N4O3", "space_group": "Cmcm", "property": "orbital make-up of the electronic states", "method": {"name": "r²SCAN+rVV10, with Löwdin's projections of the states", "program": "our DFT code", "known_error": "In our tests on 61 crystals, our DFT code and VASP agreed within 0.05 eV on a centre and 1 point on a share nine times in ten, but another choice of orbitals often changes a share by 10 to 60% of itself, and typically moves a centre by 0.1 eV, or by 0.3 for an early metal's d and 0.7 for a metal's p."}, "notes": ["Our DFT code projects the states on free atoms' orbitals, made orthogonal by Löwdin's method, and our own script averages over energy, so counts and shares are approximate.", "A shell's centre is the mean energy of the middle 80% of its filled states, over all its element's atoms, and its marks are the means around their 10% and 90% points. Its count includes its share of the bonds, so a formally empty shell has one too.", "What a shell has below the lowest energy that is counted, as in the 2s bands of N, O and F, is left out, so its count can be short.", "Energies are from the valence-band top, and states are counted down to −12 eV. A shell may have gaps between its marks, so its centre is a mean and needn't be a level. Weight in a distant band can pull a mark far out, and the centre too.", "The shares of the highest filled and the lowest empty state are means over any states that are degenerate with them. Those within 0.3 eV can differ, since a flatter band nearby can outweigh that state.", "The rest of the states lies in shells that aren't named, such as most elements' outer s, or in no orbital, as between the atoms.", "The remaining notes are on the crystal's structure and ground state.", "In a crystal of molecules, the gap in r²SCAN+rVV10 was typically 35 to 45% narrower than by G₀W₀ in our tests."], "values": {"filled_shells": {"C 2p": {"electrons_per_atom": 2.8, "centre_eV": -4.86, "lower_mark_eV": -8.9, "upper_mark_eV": -1.8}, "H 1s": {"electrons_per_atom": 0.6, "centre_eV": -5.12, "lower_mark_eV": -9.0, "upper_mark_eV": -2.8}, "O 2p": {"electrons_per_atom": 5.1, "centre_eV": -3.25, "lower_mark_eV": -7.4, "upper_mark_eV": -1.1}, "N 2p": {"electrons_per_atom": 3.3, "centre_eV": -3.88, "lower_mark_eV": -9.3, "upper_mark_eV": -0.5}}, "shares_within_0.3_eV_of_the_valence_band_top_percent": {"N 2p": 58, "C 2p": 16, "O 2p": 7, "H 1s": 2, "the rest": 16}, "shares_within_0.3_eV_of_the_conduction_band_bottom_percent": {"C 2p": 51, "N 2p": 43, "H 1s": 2, "the rest": 3}, "shares_of_the_highest_filled_state_percent": {"N 2p": 58, "C 2p": 17, "O 2p": 6, "H 1s": 2, "the rest": 16}, "shares_of_the_lowest_empty_state_percent": {"N 2p": 53, "C 2p": 43, "the rest": 4}}, "structure": {"cell": {"a": 9.68, "b": 6.409, "c": 18.107}, "sites": [["C", "8f", 0, 0.0213, 0.0383], ["C", "16h", 0.1312, 0.0411, 0.0743], ["C", "16h", 0.1528, 0.0835, 0.1544], ["H", "8f", 0, 0.3875, 0.7055], ["H", "16h", 0.0831, 0.4651, 0.5789], ["H", "16h", 0.1049, 0.2308, 0.1703], ["H", "16h", 0.1085, 0.0404, 0.6883], ["H", "16h", 0.263, 0.0933, 0.1655], ["O", "4c", 0, 0.6984, 0.25], ["O", "8f", 0, 0.4613, 0.6102], ["N", "16h", 0.2465, 0.0202, 0.0363]], "relaxed_in": "r²SCAN+rVV10", "starting_structure": "a measured one from the Crystallography Open Database"}, "ground_state": {"method": "r²SCAN+rVV10", "program": "our DFT code", "energy_above_hull_meV_per_atom": 180, "magnetic_order": "none"}, "notes_on_the_results": {"notes": ["The remaining notes are on the crystal's structure and ground state.", "Its volume ends 7% smaller than in the measured structure from which it began. The calculation leaves out thermal and zero-point expansion."]}, "run_times": {"this_property": ["Our DFT code, r²SCAN+rVV10 single point with density of states (70 atoms, 75 k-points, 363-point k-mesh for the density of states): 68 s on 16 vCPUs (AMD EPYC)."]}}